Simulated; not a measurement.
{"formula": "CuMnO2", "space_group": "C2/m", "property": "relaxed structure and ground state", "method": {"name": "B3LYP", "program": "dft", "in_general": "The crystal is relaxed with density functional theory in a plane-wave PAW code, using B3LYP, a hybrid functional that was fitted to molecules, with a fifth of exact exchange, with spin. DFT starts from a learned potential's guess (PET-MAD or PET-OMat) where that lies near the starting structure, and from the starting structure too where the guess goes far. A few collinear magnetic orders are tried wherever a moment survives, and the relaxation keeps the starting symmetry unless such an order lowers it. All this is at 0 K, for perfectly ordered crystals, without zero-point energy, spin–orbit coupling, a Hubbard U or long-range dispersion forces. Here r²SCAN relaxes each crystal first and searches its magnetic orders. B3LYP then relaxes it again on a coarser k-mesh, and its energy is corrected to the usual mesh by the change that r²SCAN shows between the two. In HSE06, where we tested it, that leaves an error of about 2 meV per atom in an insulator, and up to 20 in a metal. Where both functionals give a crystal no moments and a gap of over 0.15 eV, and r²SCAN shows that the coarser mesh displaces its structure, that is corrected in the same way."}, "structure": {"cell": {"a": 5.816, "b": 2.897, "c": 5.923, "beta": 104.47}, "sites": [["Cu", "2a", 0, 0, 0], ["Mn", "2d", 0, 0.5, 0.5], ["O", "4i", 0.0861, 0, 0.3226]], "relaxed_in": "B3LYP", "starting_structure": "a calculated one from the Materials Project", "before_relaxation": {"space_group": "C2/m", "cell": {"a": 5.575, "b": 2.893, "c": 5.875, "beta": 103.97}, "sites": [["Cu", "2a", 0, 0, 0], ["Mn", "2d", 0, 0.5, 0.5], ["O", "4i", 0.095, 0, 0.32]]}}, "values": {"volume_Å3_per_atom": 12.08, "density_g_per_cm3": 5.17, "formation_energy_eV_per_atom": -1.588, "band_gap_eV": 2.54, "least_direct_gap_eV": 2.98, "magnetic_order": "antiferromagnetic", "net_spin_moment_μB_per_formula_unit": 0.0, "largest_atomic_spin_moment_μB": 3.3}, "notes_on_the_results": {"notes": ["Relaxed CuMnO₂: space group C2/m, 4 atoms in the primitive cell, 12.08 Å³ per atom, 5.17 g/cm³", "Neighbours: Cu has 2 O at 1.85 Å (180° apart) and 2 Cu at 2.90 Å. Mn has 6 O (4 at 1.93 and 2 at 2.37 Å) [MnO₆ octahedron, uneven bonds, angles 82 to 98°]. O has 1 Cu at 1.85 Å and 3 Mn (2 at 1.93 and 1 at 2.37 Å). The shortest Mn–Mn distance is 2.90 Å and Cu–Mn 3.30 Å.", "The strongest bonds, judged by their lengths, form a three-dimensional network, which would be layers without the Mn–O bonds of 2.37 Å or more.", "Formation energy: −1.588 eV per atom, from fcc Cu (space group Fm-3m), antiferromagnetic δ-Mn (space group Im-3m, not its usual form) and O₂ molecules.", "Magnetism: antiferromagnetic, with no net moment. Spins are opposed in all of the Mn–Mn pairs at 2.90 Å and in half at 3.25 Å. The spins form alternating (110) layers, 2.6 Å apart. The moments within atomic spheres, whose radii are about 0.4 of each atom's shortest bond and so grow with it, are Mn ±3.30, O ±0.04 μB. r²SCAN searched the magnetic orders from nine collinear starts, and its best with opposed spins was then relaxed in B3LYP, as were parallel spins. In B3LYP it lies 49 meV per Mn below them. In r²SCAN itself, the best order with opposed spins lies 49 meV per Mn below parallel spins.", "r²SCAN had relaxed the crystal to 11.45 Å³ per atom.", "Band gap (B3LYP): 2.54 eV, indirect. The least direct gap is 2.98 eV. That is in the zone of the magnetic cell, which is twice as large as the crystal's primitive cell and folds its bands. On this structure r²SCAN's gap is 0.98 eV, and its least direct gap is 1.33 eV."]}, "run_times": {"this_calculation": ["r²SCAN single point, 19 runs (spin-polarised): from 5 s (4 atoms, 192 k-points) to 20 s (4 atoms, 800 k-points) on 4 vCPUs (Intel Xeon), summing to 3.2 min.", "r²SCAN single point, 3 runs (spin-polarised): from 5 s (16 atoms, 100 k-points, light settings) to 14 s (8 atoms, 420 k-points) on 16 vCPUs (AMD EPYC), summing to 26 s.", "r²SCAN relaxation (4 atoms, 384 k-points, spin-polarised, 7 steps): 11 s on 4 vCPUs (Intel Xeon).", "r²SCAN relaxation (8 atoms, 216 k-points, spin-polarised, 5 steps): 9 s on 16 vCPUs (AMD EPYC).", "B3LYP single point, 2 runs (spin-polarised): 15 s (4 atoms, 192 k-points) and 49 s (8 atoms, 96 k-points) on 16 vCPUs.", "PBEsol+U single point, 4 runs (spin-polarised): from 3 s (4 atoms, 50 k-points) to 4 s (8 atoms, 32 k-points) on 4 vCPUs (Intel Xeon), summing to 14 s.", "PBEsol+U search for the lowest filling of the orbitals, 2 runs (spin-polarised, light settings): 2 s (4 atoms, 50 k-points) and 3 s (8 atoms, 32 k-points) on 4 vCPUs (Intel Xeon).", "B3LYP single point, 2 runs (spin-polarised): 83 s (4 atoms, 192 k-points) and 2.5 min (8 atoms, 96 k-points) on 16 vCPUs.", "B3LYP relaxation, 2 runs (spin-polarised): 47 s (4 atoms, 192 k-points, 6 steps) and 1.7 min (8 atoms, 96 k-points, 8 steps) on 16 vCPUs (AMD EPYC).", "r²SCAN single point with band energies, 3 runs (8 atoms, 420 k-points, spin-polarised): from 8 s (bands at 60 k-points) to 27 s (bands at 45 k-points) on 16 vCPUs, summing to 62 s.", "B3LYP single point with band energies (8 atoms, 72 k-points, bands at 4 k-points, spin-polarised): 55 s on 16 vCPUs (Intel Xeon).", "Together these used 2.9 vCPU-hours."]}}